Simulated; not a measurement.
{"fragment": "CH3N(CH)CH2", "formula": "C3H6N", "face": "Cu(111)", "about": "Part of a network of reactions for the thermal atomic layer deposition of Cu on itself. The slab was cut from the crystal at rev-vdW-DF2's lattice (a = 3.608 Å), and is 6.2 Å thick, with its lowest 50% of atoms held. In rev-vdW-DF2's tests of this slab with Cl, CO and an adatom, a finer k-mesh than the energies' moved an energy of adsorption by up to 0.02 eV (1.4%), a wider cell (where the site was the same) by 0.03 eV (2.2%), and more held layers by 0.04 eV (3.0%), where the percentages are of those energies' mean size.", "method": "Plane-wave PAW DFT. rev-vdW-DF2 made the structures and vibrations, from starts that learned potentials proposed, and r²SCAN+rVV10, optB88-vdW and RPBE are single points on those structures. optB88-vdW is close kin to rev-vdW-DF2, so their agreement shows little, and RPBE has no dispersion, so it binds large fragments too weakly. A star marks what is adsorbed. Each fragment is alone in its cell on a clean face, where a film that grows is crowded and rough. Energies are electronic, with no zero-point energy unless they say so. The slab is Cu64, with its lowest 32 atoms held, in a cell of 0.90 nm² by 25 Å, with a dipole correction. Its k-mesh is 2×2 shifted for structures and 4×4 shifted for energies, which are extrapolated from a Gaussian smearing of 0.2 eV. Each energy had a search for lower electronic states. rev-vdW-DF2's also tested for a magnet, and the other methods have spin only where it found one. Free molecules and solids were relaxed in rev-vdW-DF2 too, in cells and meshes of their own, and each method has one cutoff for them and the slab. Atoms count as bonded within 1.22 times the sum of their covalent radii plus 0.1 Å, and hollows of different stacking aren't told apart. Wavenumbers are with the slab held still, so by the reduced mass the stretch of a bond to one of its atoms is too low, by up to about half where that atom is much the lighter.", "search": "The learned potential PET-MAD relaxed 112 starts, which were made by docking it at random sites. It then tried 64 changes to the lowest. Another learned potential relaxed 144 more starts. DFT relaxed 5 of the proposed structures.", "known_errors": ["Against 9 binding energies of H, O and small molecules on Ru, Rh and Ir, derived from measurements, the mean absolute error was 0.33 eV (29% of the mean size) in rev-vdW-DF2, 0.49 (43%) in r²SCAN+rVV10, 0.33 (29%) in optB88-vdW and 0.29 (25%) in RPBE. In rev-vdW-DF2, all of them were too strong. RPBE's error is mostly that of NH₃ and two alkanes, which it binds too weakly or not at all. In rev-vdW-DF2, 7 differences between them of over 0.2 eV (0.61 on average) were 25% off, and 100% had the right sign. So rev-vdW-DF2 missed our pass mark (0.2 eV and 25%, with differences under 50% off and 85% right in sign). Trends between faces are barely tested. No measured case had a halogen, a precursor or a large ligand, or was on Mo or a compound.", "A random 75 early fragments were searched again, about three times as hard and from another seed. In rev-vdW-DF2 that found a state over 0.1 eV lower (3% of a mean formation energy) in 6 of them, by at most 0.8 eV. The larger ones among them had had about 50 to 65 starts on PET-MAD, where later ones have 112."], "first_starts_that_became_something_else_on_PET-MAD": {"cyclo[CH2CHN(CH3)]*": 3}, "formation_energy_eV": {"reaction": "3 CH4(g) + NH3(g) → CH3N(CH)CH2* + 4.5 H2(g)", "rev-vdW-DF2": 4.17, "r²SCAN+rVV10": 4.43, "optB88-vdW": 4.13, "RPBE": 5.57, "range": "1.44 eV, 31% of their mean size (0.30 eV without RPBE)", "signs": "agree"}, "in_rev-vdW-DF2": {"bonded": "C to 2 Cu; C to 1 Cu", "bonds_to_the_slab_Å": {"C1–Cu(s)": [1.97, 2.22], "C4–Cu(s)": [2.02]}, "own_bonds_Å": {"C1–N3": 1.34, "N3–C4": 1.44, "N3–C7": 1.46}, "bader_charge_e": -0.27, "bader_charges_e": {"C1": 0.23, "N3": -1.1, "C4": 0.13, "C7": 0.32}, "work_function_eV": {"clean": 5.02, "with_it": 3.82}, "d_band_centre_of_the_bonded_atoms_when_clean_eV": -2.44, "largest_move_of_a_slab_atom_Å": 0.15, "wavenumbers_cm-1": "58 70 102 134 169 269 286 394 520 546 642 804 852 966 1053 1088 1106 1186 1323 1361 1391 1425 1436 1471 2924 2934 2962 2999 3019 3051", "poses_and_their_eV_above_it_on_the_structures_mesh": [["C to 2 Cu; C to 1 Cu", 0.0], ["C to 2 Cu; C to 1 Cu", 0.03]], "structure_Å": "C1 0.00 0.00 1.74; H2 -0.74 -0.61 2.28; N3 1.07 0.23 2.51; C4 2.09 1.17 2.11; H5 1.75 2.19 2.35; H6 3.02 0.97 2.66; C7 1.31 -0.53 3.73; H8 0.48 -1.22 3.92; H9 2.24 -1.12 3.60; H10 1.45 0.15 4.58; Cu(s) 0.84 -1.14 0.03; Cu(s) -0.40 1.07 0.13; Cu(s) 2.26 1.14 0.11"}, "run_times": ["a search for a fragment's poses with the learned potential PET-MAD (74 atoms): 375 s on 16 vCPUs (AMD EPYC).", "relaxations with a learned potential, and not DFT (74 atoms): 19 s on one shared H100.", "rev-vdW-DF2 relaxation of a slab, 6 runs (64 to 74 atoms): 33 to 623 s each on 16 vCPUs (AMD EPYC, Intel Xeon).", "rev-vdW-DF2 single point on a slab, with a search for lower electronic states, 3 runs (64 to 74 atoms): 22 to 457 s each on 16 vCPUs (AMD EPYC).", "r²SCAN+rVV10 single point on a slab, with a search for lower electronic states, 2 runs (64 to 74 atoms): 210 to 293 s each on 16 vCPUs (AMD EPYC, Intel Xeon).", "optB88-vdW single point on a slab, with a search for lower electronic states, 2 runs (64 to 74 atoms): 73 to 198 s each on 16 vCPUs (Intel Xeon).", "RPBE single point on a slab, with a search for lower electronic states, 2 runs (64 to 74 atoms): 50 to 52 s each on 16 vCPUs (AMD EPYC).", "rev-vdW-DF2 force constants of an adsorbate by finite differences in the DFT code, 2 runs (74 atoms): 639 to 1,361 s each on 16 vCPUs (Intel Xeon)."]}